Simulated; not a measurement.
{"formula": "WMo3", "space_group": "Pm-3n", "property": "optical response and colour of a metal", "method": {"name": "r²SCAN", "program": "dft", "known_error": "In our tests on 21 metals, its reflectance near 633 nm missed the measured one by 4 percentage points in the median, but by 19 to 28 in copper, TiN and AuAl₂, and in an earlier test by 38 in VN."}, "notes": ["The spectrum is that of independent particles, without local fields or spin–orbit coupling. The free electrons' damping isn't calculated, but taken as 0.1 eV. The transitions between bands are smeared by 0.1 eV, and their lifetimes, which would smooth peaks and dips, are left out.", "A reflectance is a flat surface's at normal incidence, and the colour is that of its mirror reflection in daylight. They and ε are means over polarisations. The film is free-standing and has that mean ε, and the sunlight is AM1.5G. The sphere is far smaller than the wavelength, and a value for a range is a mean over photon energy.", "The lowest plasmon is taken as the first energy at which ε₁ rises through zero with an ε₂ under 2, or under 5 if that zero is sharp. The strongest peak of energy loss can lie far higher. Over 8 eV ε₁ often grazes zero, so the plasmon can be many eV wide, and another zero could have counted. Its energy hasn't been tested against measurement."], "caution": "The crystal's structure or ground state is in some doubt; see the notes after the results.", "structure": {"cell": {"a": 5.034}, "sites": [["W", "2a", 0, 0, 0], ["Mo", "6c", 0.25, 0, 0.5]], "relaxed_in": "r²SCAN", "starting_structure": "a calculated one from the Alexandria database"}, "values": {"unscreened_plasma_energy_of_free_electrons_eV": 4.71, "lowest_plasmon_eV": 10.97, "interband_onset_eV": null, "reflectance_percent": {"450 nm": 62, "550 nm": 66, "633 nm": 68, "650 nm": 68}, "permittivity_at_633_nm": {"ε1": -10, "ε2": 37}, "interband_ε2": {"0.5 eV": 127, "0.75 eV": 89, "1 eV": 71, "1.25 eV": 63, "1.5 eV": 55, "2 eV": 36, "3 eV": 20, "5 eV": 22}, "plasmonic_quality_−ε1/ε2_at_633_nm": 0.27, "colour_CIELAB": {"L*": 85, "a*": 1, "b*": 4, "C*": 4}, "sunlight_absorbed_by_an_opaque_piece_percent": 31, "daylight_through_a_10_nm_film_percent": 13, "absorption_of_a_small_sphere_in_water_um2_per_um3": {"400 to 700 nm": 9.9, "700 to 1350 nm": 2.5}, "mean_interband_ε2_from_800_to_2500_nm": 76}, "ground_state": {"method": "r²SCAN", "program": "dft", "energy_above_hull_meV_per_atom": 105, "magnetic_order": "none"}, "notes_on_the_results": {"notes": ["The mean ε₁ first rises through zero at 4.34 eV, but with an ε₂ of 17 that is too damped to count as a plasmon. The lowest zero that is sharp, or has little loss, is the plasmon at 10.97 eV.", "Up to 8 eV, the mean ε₂ of the transitions between bands has a local peak of 23 at 4.9 eV. It is already over 1 at 0.3 eV, the lowest energy that is looked at, so no onset is given. A clear window, in which it stays under 1 just above the plasmon, is looked for only where the plasmon lies under 5 eV.", "The absorption of a small sphere of it in water has no strong, clear peak between 0.5 and 5 eV, but rises to 23 μm² per μm³ by 5 eV. The sphere's plasmon needs ε₁ near −3.5 and a small ε₂.", "The remaining notes are on the crystal's structure and ground state.", "Another structure of this formula, one from OQMD in space group Fm-3m, lies 104 meV per atom below the crystal."]}, "run_times": {"this_property": ["r²SCAN single point with independent-particle optics (8 atoms, 500 k-points, 136 bands, k·p interpolation between the k-points): 42 s on 4 vCPUs (AMD EPYC)."]}}